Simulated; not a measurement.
{"formula": "Gd3YO6", "space_group": "R-3", "property": "altermagnetism and spin splitting", "method": {"name": "r²SCAN", "program": "dft", "known_error": "Its classing of a given order agreed with a second analysis for all 137 antiferromagnets in our tests, so it is as sure as the calculated order and structure."}, "notes": ["The remaining notes are on the crystal's structure and ground state.", "The gap in r²SCAN is typically 20 to 30% too narrow, by our tests.", "r²SCAN can choose the wrong magnetic order, or give one to a crystal that really has none."], "values": {"is_altermagnet": false, "largest_spin_moment_within_a_sphere_μB": 6.84}, "structure": {"cell": {"a": 9.728, "c": 11.404}, "sites": [["Gd", "18f", 0.0386, 0.2657, 0.2096], ["Y", "3a", 0, 0, 0], ["Y", "3b", 0, 0, 0.5], ["O", "18f", 0.0279, 0.1869, 0.8719], ["O", "18f", 0.0268, 0.2168, 0.4036]], "relaxed_in": "r²SCAN", "starting_structure": "a calculated one from the Materials Project"}, "ground_state": {"method": "r²SCAN", "program": "dft", "energy_above_hull_meV_per_atom": 15, "magnetic_order": "antiferromagnetic"}, "notes_on_the_results": {"notes": ["In the calculated order, spins are opposed in all of the Gd–Gd pairs at 3.55 Å and in all at 3.59 Å. The real crystal's pattern can be another.", "It isn't an altermagnet, since an inversion takes one spin's atoms to the other's, which makes the two spins' bands the same at every k-point. None of the orders that were searched is one."]}}